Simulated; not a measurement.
{"formula": "Ti2CrNiIr2Al2", "space_group": "P-4m2", "property": "magnetocrystalline anisotropy and orbital moments", "method": {"name": "r²SCAN with spin–orbit coupling, in the projected form, by second variation, summed by tetrahedra", "program": "dft", "known_error": "On 20 ferromagnetic metals in our tests, given their measured structures and orders, it had the measured easy direction for 16 and the anisotropy constant within a factor of two for 10, but another order can reverse its sign. r²SCAN has no unique form for spins that can tilt. On 60 random magnets with small cells, in the DFT code but with smearing, older PAW data and coarser k-meshes, the spin–orbit part in its multicollinear form, which we trust less, differed from the projected form's by a median of 21%, and had the other sign for 6. In the projected form, second variation came within 10% of self-consistent runs for 56 of the 58 of those that had both."}, "notes": ["In the calculated order, spins are opposed in all of the Cr–Ni pairs at 4.27 Å and in none of the Cr–Cr pairs at 6.03 Å. The real crystal's pattern can be another.", "With so heavy an element, second variation can be a third off a self-consistent result.", "The anisotropy is for 0 K, and includes the dipolar energy. We haven't tested the orbital moments against measurements.", "An element's sites are numbered as they come in the structure.", "The remaining notes are on the crystal's structure and ground state.", "r²SCAN can give a metal moments that are too large, or that the real one lacks, and can choose the wrong order."], "values": {"anisotropy_constant_MJ_per_m3": -0.98, "anisotropy_energy_meV_per_magnetic_atom": -0.34, "easy_plane_at_right_angles_to": "c", "direction_is_clear_of_the_k_point_error": true, "spin_magnetisation_T": 0.1, "orbital_moments_μB": {"spins along c": {"Ti": -0.014, "Cr": 0.044, "Ni": 0.026, "Ir2": 0.001}, "spins along a": {"Ti": -0.012, "Cr": 0.046, "Ni": 0.027, "Ir2": -0.003}}}, "structure": {"cell": {"a": 4.263, "c": 6.046}, "sites": [["Ti", "2g", 0, 0.5, 0.251], ["Cr", "1a", 0, 0, 0], ["Ni", "1c", 0.5, 0.5, 0.5], ["Ir", "1b", 0.5, 0.5, 0], ["Ir", "1d", 0, 0, 0.5], ["Al", "2g", 0, 0.5, 0.7436]], "relaxed_in": "r²SCAN", "starting_structure": "a calculated one from the Open Quantum Materials Database"}, "ground_state": {"method": "r²SCAN", "program": "dft", "energy_above_hull_meV_per_atom": 0, "magnetic_order": "ferrimagnetic"}, "notes_on_the_results": {"notes": ["Spin–orbit coupling is added to the collinear state by second variation. In r²SCAN the spin moments within atomic spheres are Ti −0.29, Cr 2.18, Ni −0.62 μB. The magnetic atoms are taken to be those of Cr and Ni.", "The spins lie in the plane at right angles to c. Along c they cost 0.335 meV per magnetic atom more, so K = −0.98 MJ/m³, to within about 0.06 from the k-points and how they are summed.", "In meV per magnetic atom, the energy along a less that along c is made of −0.329 from spin–orbit coupling in second variation with smearing, +0.000 from removing the smearing and −0.007 from the dipolar fields between the atoms (without a sample's shape). Half the change in each element's spin–orbit energy is Ti +0.006, Cr +0.029, Ni +0.011, Ir −0.351, Al +0.002. That splits what two elements cause together equally between them, and would add up to the first part if second order were exact.", "Orbital moments are means over a site's atoms, projected on orthogonalised (Löwdin) atomic orbitals, in second variation, and positive where parallel to the atom's spin.", "The anisotropy field 2|K|/M would be 24.5 T, but no field, magnetic hardness or energy product is given as a value where μ₀M is under 0.2 T.", "The dipolar part is summed over the spin density of the run without spin–orbit coupling. It leaves out each atom's field on itself, taking an atom to be all the points that lie nearest to it.", "In its projected form, r²SCAN sees the spin density only along the direction that is being tested, so a tilt of the spins away from that direction has no exchange field.", "The finest k-mesh has 11,664 points. The directions' energies are summed on it by tetrahedra, which have no smearing but converge more slowly with the k-mesh. The density, the spin and orbital moments and the elements' shares have a Gaussian smearing of 0.1 eV. The PAW data and the cutoff, of 627 eV, are the defaults of the DFT code."]}, "run_times": {"this_property": ["r²SCAN single point (8 atoms, 432 k-points, spin-polarised): 70 s on 4 vCPUs (Intel Xeon).", "NumPy and SciPy, dipolar sum over the spin density: 6 s on 4 vCPUs (Intel Xeon).", "r²SCAN single point with force-theorem magnetic anisotropy, continued from the converged state, 2 runs (8 atoms, 432 k-points, spin-polarised): 9.9 min (3,456-point k-mesh for the non-self-consistent bands) and 20 min (11,664-point k-mesh for the non-self-consistent bands) on 4 vCPUs (Intel Xeon).", "Together these used 2.1 vCPU-hours."]}}